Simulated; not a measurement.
{"formula": "AgSeF5", "space_group": "Cc", "property": "piezoelectric response", "method": {"name": "r²SCAN, from the Berry phases and stresses of strained cells, the Born charges and the vibrations at Γ, at 0 K", "program": "dft", "known_error": "In our tests of r²SCAN on three crystals like wurtzite, d₃₃ was 2 to 20% from the measured one, and a soft crystal's coefficients, or those whose electrons' and atoms' parts largely cancel, can be much further off."}, "notes": ["The coefficients are the independent ones of one domain, in Voigt's notation, with x along a and y in the plane of a and b. e is for a held strain, and d for a free crystal. Both change sign in the inverted crystal.", "The remaining notes are on the crystal's structure and ground state.", "r²SCAN puts Cu's and Ag's filled d levels too high, so such a compound's gap is typically 1 to 2 eV too narrow, and can close."], "caution": "Some of these results are doubtful; see the notes after them.", "structure": {"cell": {"a": 7.794, "b": 6.174, "c": 8.667, "beta": 104.75}, "sites": [["Ag", "4a", 0, 0.0406, 0], ["Se", "4a", 0.0019, 0.4643, 0.7516], ["F", "4a", 0.1029, 0.4163, 0.5998], ["F", "4a", 0.0905, 0.2582, 0.2556], ["F", "4a", 0.2174, 0.3666, 0.8802], ["F", "4a", 0.3134, -0.05, 0.082], ["F", "4a", 0.4385, 0.3338, 0.222]], "relaxed_in": "r²SCAN", "starting_structure": "a calculated one from the Alexandria database"}, "values": {"largest_longitudinal_e_C_per_m2": null, "largest_longitudinal_d_pC_per_N": null, "largest_shear_d_pC_per_N": null, "size_of_hydrostatic_d_pC_per_N": null, "largest_longitudinal_g_mV_m_per_N": null, "largest_thickness_coupling_k2_percent": null, "largest_shear_thickness_coupling_k2_percent": null, "largest_clamped_film_e31f_C_per_m2": null, "largest_harvesting_figure_GPa": null, "e_C_per_m2": null, "d_pC_per_N": null}, "ground_state": {"method": "r²SCAN", "program": "dft", "energy_above_hull_meV_per_atom": 9, "magnetic_order": "none"}, "notes_on_the_results": {"notes": ["The numbers that follow are only as calculated, and are too unsure to count as results. A small error in the forces would change the coefficients e by more than a quarter, mostly through the vibration at 14 cm⁻¹. That vibration's kinetic energy is 44% F, 38% Ag and 17% Se.", "Piezoelectric stress coefficients, with x along a and y in the plane of a and b: e₁₁ = 0.36, e₁₂ = −0.13, e₁₃ = −0.12, e₁₅ = 0.11, e₂₄ = 0.99, e₂₆ = 0.50, e₃₁ = 0.03, e₃₂ = 0.29, e₃₃ = −0.12 and e₃₅ = −0.04 C/m².", "Elastic constants, with the atoms free and no field: C₁₁ = 28.8, C₁₂ = 9.1, C₁₃ = 19.0, C₂₂ = 19.2, C₂₃ = 10.8, C₃₃ = 45.8, C₄₄ = 3.4, C₅₅ = 9.3, C₆₆ = 4.4, C₁₅ = 7.7, C₂₅ = −0.2, C₃₅ = 1.8 and C₄₆ = 0.3 GPa.", "The longitudinal e is largest in size along (x, y, z) = (0.24, 0.82, 0.51), at +0.91 C/m². Of that, +0.03 comes from the electrons with the atoms held, and +0.88 from the atoms' shifts, to which the vibration at 14 cm⁻¹ (44% F, 38% Ag and 17% Se, by kinetic energy) gives +1.02.", "The coupling k² of a plate's longitudinal thickness vibration is too unsure to count as a result, since a strain or a vibration is so soft that a small error in its stiffness would change it by more than a quarter. A shear thickness vibration's k² is too unsure to count as a result, since a small error in the forces would change it by more than a quarter.", "A clamped film's transverse coefficient e₃₁,f is too unsure to count as a result, since a small error in the forces would change it by more than a quarter.", "The strain coefficients d are too unsure to count one by one, since together they would change by more than a quarter with C₁₁, C₂₂, … C₆₆ each 1 GPa stiffer and the vibrations stiffer by their likely error. Most of that change comes from the vibrations, the lowest of which is at 14 cm⁻¹. So stiffened, the largest longitudinal d would be 18.6 pC/N and the largest shear coefficient would be 31.5 pC/N. A plate's largest voltage coefficient g is less sensitive, and is 350 mV m/N in size, with the field along (x, y, z) = (−0.99, 0.00, 0.12). The hydrostatic coefficient is too unsure to count as a result, since a small error in the forces would change it by more than a quarter.", "Those oversensitive figures came out as follows: the longitudinal k² 12.9%, the shear k² 43.5%, e₃₁,f 2.04 C/m², e₃₁,f²/ε 9.4 GPa, the largest longitudinal d 119.2 pC/N, the largest shear coefficient 300.0 pC/N and the hydrostatic coefficient 12.3 pC/N.", "The lowest vibration at Γ, at 14 cm⁻¹, is too near zero to tell whether the crystal would distort.", "The remaining notes are on the crystal's structure and ground state.", "The crystal's relaxation moved far from the starting structure.", "The crystal lies 9 meV per atom above another structure of this formula, one built by analogy with a form of TlTeF₅, in space group Pnma."]}, "run_times": {"this_property": ["r²SCAN DFPT Γ-point phonons, permittivity and Born charges with their ground state (14 atoms, 48 k-points, further k-points of its own for the field's response): 38 s on 16 vCPUs (AMD EPYC).", "r²SCAN single point with Berry-phase polarisation, 9 runs (14 atoms, 75 k-points): 16 to 29 s each on 4 vCPUs (AMD EPYC), summing to 3.5 min.", "Together these used 24 vCPU-minutes."]}}